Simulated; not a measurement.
{"property": "adsorption energy", "adsorbate": "AsH3", "adsorbate_name": "arsine", "adsorbate_formula": "H3As", "surface": "bare monoclinic HfO₂(001)", "series": ["Adsorption of the hydrides of Ge, As, Se and Br on bare monoclinic HfO₂(001), changing the element", "Adsorption of the hydrides of group 15 on bare monoclinic HfO₂(001), changing the element", "Adsorption of AsH3 on monoclinic HfO₂(001), changing how the surface is ended"], "definition": "The energy of the slab with one adsorbate, less those of the relaxed clean slab and the free adsorbate, so that a negative one means binding. It has no zero-point, thermal or spin–orbit term.", "method": "Plane-wave PAW DFT, with a dipole correction and Gaussian smearing of 0.01 eV, extrapolated to none. r²SCAN+rVV10 relaxed the slabs at a cutoff of 570 eV with the Γ point. rev-vdW-DF2, RPBE-D3, HSE06-D3 and ωB97M-V are self-consistent single points on those structures, at 510 eV (570 for ωB97M-V). D3 is the dftd3 library's, with zero damping for RPBE and Becke–Johnson damping for HSE06. The free adsorbate is in a box, at Γ. The DFT code's cutoffs are the middle of a smooth edge, and its single points have its search for lower electronic states. The slab's runs have no spin, and that with the adsorbate was tested for a magnetic state.", "slab": "The slab was cut from the bulk crystal, with 4 trilayers, of which the lowest is held. Its back is bare and relaxed. Its cell has 64 O and 32 Hf, and one adsorbate on one side, which is 0.95 per nm².", "search": "The learned potential PET-MAD with D3 proposed poses from 80 starts and 48 further moves. DFT took a few steps in 10 trials, and went on to relax 2. The search was for the whole molecule, and didn't look for its reactions, whose products may lie much lower. Starts were put in contact, so a barrier may lie between the gas and a structure here.", "known_errors": "Against 25 measured energies of small molecules on bare MgO, TiO₂ and ZnO, r²SCAN+rVV10 passed our check. It missed them by 0.12 eV on average (20% of their mean), always binding too strongly, and changes between like cases by 0.08 eV (23%). The other methods' errors in the energies were 9% in rev-vdW-DF2, 17% in RPBE-D3, 24% in HSE06-D3 and 19% in ωB97M-V. None of those adsorbates had As, so this case counts as unchecked. In 76 adsorptions of molecules on silicon and, less often, its oxide and nitride, mostly weak ones, the mean differences from our values corrected to CCSD(T) were 8% (0.05 eV) for r²SCAN+rVV10, 10% for rev-vdW-DF2, 12% for ωB97M-V, 15% for RPBE-D3 and 17% for HSE06-D3. In 70 random cases, two searches that were at least as thorough as this one differed by over 0.05 eV in five (by up to 1.2 eV, or about 50%), and in a sixth only one of them found a minimum with the molecule whole. So a lower structure is missed in a few per cent or more. In 25 cases, 1.3 to 2 times the area moved the energy by 0.02 eV on average (1%), and 0.19 at most. In 27 cases on nine crystalline faces, a slab half as thick again moved it by 0.01 eV on average (1%) and 0.08 at most, but on rutile TiO₂(110) the thickness moved it by up to 0.3 eV (12%).", "notes": ["The energies here count from a higher, metastable form."], "adsorption_energy_eV": {"r²SCAN+rVV10": -0.82, "rev-vdW-DF2": -0.66, "RPBE-D3": -0.6, "HSE06-D3": -0.92, "ωB97M-V": -0.82}, "agreement": "The 5 functionals agree on the sign. They span 0.32 eV, or 39% of r²SCAN+rVV10's value.", "log10_of_the_desorption_rate_per_s": {"about": "Only an estimate, which takes the binding energy for the barrier. Its prefactor of 1e15 per second is assumed, and could be off by two or three powers of ten. Each 0.1 eV of error in the energy is about another, and r²SCAN+rVV10 mostly binds too strongly, so the true rate is probably higher, and may lie outside the range. A reaction may come first.", "150 °C": {"r²SCAN+rVV10": 5, "range_over_the_functionals": [4, 8]}, "300 °C": {"r²SCAN+rVV10": 8, "range_over_the_functionals": [7, 10]}}, "in_r²SCAN+rVV10": {"geometry": {"about": "A bond here is a distance within 0.4 Å of the sum of two covalent radii, or 0.3 Å with H.", "binding": "Its As is bonded to 1 Hf of the surface.", "bonds_to_the_surface": {"adsorbate As (which had bonds to 3 H) to surface Hf (which had bonds to 5 O)": {"ang": [2.95], "bond_index_ICOBI": [0.34]}}, "height_of_its_lowest_As_over_the_outermost_O_ang": 1.8, "its_most_changed_bonds_free_and_adsorbed_ang": {"As–H": [[1.516, 1.497], [1.516, 1.502], [1.516, 1.508]]}, "angles_free_and_adsorbed_deg": {"at its bonded As": [[91.4, 91.4, 91.5], [96.3, 97.7, 98.7]]}, "largest_move_in_the_slab_but_for_H_ang": {"O": 0.13}, "shortest_distance_to_its_periodic_images_ang": 8.06}, "parts_of_the_energy_eV": {"straining_the_slab": 0.1, "straining_the_adsorbate": 0.07, "joining_the_two_in_those_shapes": -0.99}, "rVV10's_term_within_the_whole_eV": -0.22, "bader_charges_e": {"net_on_the_adsorbate's_atoms": 0.08, "at_its_closest_bonds_before_and_after": {"adsorbate As (which had bonds to 3 H)": [0.75, 0.71], "surface Hf (which had bonds to 5 O)": [2.65, 2.63]}}, "dipole_of_the_free_adsorbate_debye": 0.24, "shift_of_the_vacuum_level_on_adsorption_eV": -0.62, "vibrations": {"about": "Harmonic and unscaled. The slab is fixed but for atoms bonded to the adsorbate (unless 6.5 or more times as heavy as their partner), so some modes are partly the slab's. The zero-point change is with all of it fixed. The adsorbed list has only modes with over 12% of their kinetic energy on the adsorbate. Modes against the surface are rough, and those under 100 cm⁻¹ aren't listed.", "free_per_cm": [2204, 2204, 2187, 1021, 1020, 929], "adsorbed_per_cm": [2293, 2261, 2226, 1005, 992, 894, 365, 311, 167, 166], "change_of_zero_point_energy_on_adsorption_eV": 0.07}, "other_relaxed_structures": [{"binding": "Its H is near enough to the surface's Hf for a long or partial bond.", "closest_bonds": ["adsorbate H (which had bonds to 1 As) to surface Hf (which had bonds to 5 O), 2.42 Å"], "energy_from_the_same_zero_eV": -0.44}], "structure": {"about": "In Å, from the slab's nearest atom, with z along the outward normal.", "cell_ang": [[10.179, 0.0, 0.0], [0.0, 10.368, 0.0], [0.0, 0.0, 27.0]], "adsorbate": ["As 0.54 2.54 1.65", "H 1.39 1.42 2.17", "H 0.93 3.58 2.67", "H -0.76 2.16 2.29"], "nearest_atoms_of_the_slab": ["O 0.00 0.00 0.00", "Hf 1.23 3.91 -0.86", "O -2.35 2.67 -0.28", "O 2.89 2.69 -0.32", "O 0.02 5.26 -0.01", "Hf -1.13 1.32 -1.11", "O 0.45 2.39 -2.02", "Hf 1.24 -1.25 -0.91", "Hf 4.00 1.28 -1.15", "O 2.50 0.03 -1.67"]}}, "orbital_levels_from_the_vacuum_eV": {"about": "A thin slab's edges differ from a thick crystal's, and may be those of either face. An empty level within 1.2 eV of the vacuum is left out.", "r²SCAN+rVV10": {"clean_slab_over_the_whole_zone": {"highest_filled": -7.39, "lowest_empty": -3.16}, "free_adsorbate": {"highest_filled": -7.06}, "with_the_adsorbate_on_the_mesh": {"highest_filled": -6.79, "lowest_empty": -2.53, "shares_of_those_on_the_adsorbate": [0.0, 0.0]}}, "HSE06": {"clean_slab_over_the_whole_zone": {"highest_filled": -8.09, "lowest_empty": -2.76}, "free_adsorbate": {"highest_filled": -7.54}, "with_the_adsorbate_on_the_mesh": {"highest_filled": -7.48, "lowest_empty": -2.14, "shares_of_those_on_the_adsorbate": [0.11, 0.02]}}}, "runs_below": "They are those on the slab with its adsorbate, and any that ran out of memory. The references' had like inputs, and are left out with their warnings. The first steps were stopped after six on purpose, which the DFT code can call a failure.", "run_times": ["search for poses with the learned potential PET-MAD-S 1.6.0 and D3 (100 atoms): 1,277 s on 16 vCPUs (AMD EPYC).", "r²SCAN+rVV10 first steps from several poses in the DFT code, 3 runs (100 atoms): 180 to 391 s each on 8 vCPUs (AMD EPYC).", "r²SCAN+rVV10 relaxation, 2 runs (100 atoms): 107 to 299 s each on 8 vCPUs (Intel Xeon).", "r²SCAN+rVV10 forces at displaced structures, for vibrations, in the DFT code (100 atoms): 1,048 s on 8 vCPUs (Intel Xeon).", "r²SCAN+rVV10 single point, 2 runs (100 atoms): 357 to 806 s each on 8 vCPUs (Intel Xeon).", "rev-vdW-DF2 and RPBE single points (100 atoms): 49 s on 8 vCPUs (Intel Xeon).", "HSE06 single point (100 atoms): 426 s on 8 vCPUs (AMD EPYC).", "ωB97M-V single point (100 atoms): 3,176 s on 8 vCPUs (Intel Xeon)."]}